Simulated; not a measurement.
{"formula": "Y2PtCuGa4", "space_group": "Amm2", "property": "electric field gradients and quadrupole couplings", "method": {"name": "r²SCAN", "program": "dft", "known_error": "These runs use's own PAW data, which differ from the ground state's."}, "notes": ["The gradients are for atoms at rest. Vzz is the tensor's principal value of largest size. A coupling is the size of eQVzz/h, for the isotope's tabulated quadrupole moment Q (Stone, IAEA, INDC(NDS)-0833, 2021). A site's number counts its element's sites in the structure's order.", "Spin–orbit coupling is left out, which can move the gradients at and beside Pt. In our tests it moved some heavy elements' by next to nothing, and Bi's in Bi₂Se₃ by over half.", "At Y1, Y2, Cu, Ga1 and Ga2, a coarser mesh of k-points may change the gradient by up to a quarter, or by 0.04 × 10²¹ V/m² where it is small.", "We haven't compared a gradient at Pt with measurement, so the known error doesn't cover it."], "caution": "Some of these results are doubtful; see the notes after them.", "values": {"sites": {"Y1": {"Vzz_1e21_V_per_m2": 5.28, "asymmetry": 0.96}, "Y2": {"Vzz_1e21_V_per_m2": 1.42, "asymmetry": 0.23}, "Pt": {"Vzz_1e21_V_per_m2": 13.3, "asymmetry": 0.4, "Vzz_axis": "along a"}, "Cu": {"Vzz_1e21_V_per_m2": 1.74, "asymmetry": 0.11, "isotope": "63Cu", "quadrupole_coupling_size_MHz": 9.27, "highest_NQR_line_MHz": 4.64}, "Ga1": {"Vzz_1e21_V_per_m2": 5.43, "asymmetry": 0.28, "isotope": "69Ga", "quadrupole_coupling_size_MHz": 22.5, "highest_NQR_line_MHz": 11.4}, "Ga2": {"Vzz_1e21_V_per_m2": 3.26, "asymmetry": 0.5, "isotope": "69Ga", "quadrupole_coupling_size_MHz": 13.5, "highest_NQR_line_MHz": 7.02}}}, "structure": {"cell": {"a": 6.565, "b": 4.321, "c": 10.099}, "sites": [["Y", "2a", 0, 0, 0], ["Y", "2b", 0.5, 0, 0.1701], ["Pt", "2a", 0, 0, 0.2883], ["Cu", "2b", 0.5, 0, 0.8815], ["Ga", "4c", 0.2005, 0, 0.7161], ["Ga", "4c", 0.3074, 0, 0.4565]], "relaxed_in": "r²SCAN", "starting_structure": "a calculated one from the Open Quantum Materials Database"}, "ground_state": {"method": "r²SCAN", "program": "dft", "energy_above_hull_meV_per_atom": 17, "magnetic_order": "none"}, "notes_on_the_results": {"notes": ["By Löwdin's projections in the DFT code, Pt's d orbitals hold 8.93 electrons, and dxy + dx²−y² − (dxz + dyz)/2 − dz² is +0.05, with z along the axis of Vzz. These counts move charge from anions to cations, so they compare only between sites with like neighbours, and to about 0.03 electron. A positive imbalance makes Vzz more positive, but uneven p orbitals, which aren't counted, often outweigh it.", "The gradient at Pt is what is left of large parts that cancel.", "Where the asymmetry is near 1, Vzz's sign and axis say little."]}, "run_times": {"this_property": ["r²SCAN single point with electric field gradients (8 atoms, 2,688 k-points): 58 s on 4 vCPUs (AMD EPYC).", "r²SCAN single point with electric field gradients on a coarser k-mesh as a check (8 atoms, 1,350 k-points): 1.9 min on 4 vCPUs (Intel Xeon).", "r²SCAN single point (8 atoms, 600 k-points): 47 s on 4 vCPUs (AMD EPYC).", "Together these used 15 vCPU-minutes."]}}